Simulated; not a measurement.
{"formula": "ScO2", "space_group": "C2/m", "property": "point defect", "of": {"defect": "F on O's site", "site": ["O", "4i", 0.1426, 0, 0.8536]}, "method": {"name": "DD-RSH-CAM supercell at one k-point, with the atoms held where r²SCAN left them after a search in PBEsol, and corrected for its size", "program": "VASP 6.6.1, with our DFT code for the band gap and the permittivities, and pydefect 0.10.1 for the correction", "known_error": "Seventeen donors' levels were 0.19 eV from measured ones on average, but the six deeper than 0.1 eV were 0.4 off and the worst 1.7."}, "notes": ["Charges from +1 to −1 were calculated, in a supercell of 96 atoms whose images lie 10.7 Å apart. There, at one mean-value k-point, away from Γ, VASP relaxed twelve defect structures with PBEsol, and then, with r²SCAN, the best at each charge that the defect held. A relaxation stops, often at its first step in the second functional, once it is predicted to gain under 4 meV more in the first or 8 meV in the second, and that gain is counted. One that runs out of steps may have up to 50 meV left. The size correction (after Kumagai and Oba) uses a static permittivity of 12.0 to 13.6 by axis. Of two sites it is on the one that is lowest at a charge of +1, by 0.94 eV in PBEsol. Its other charges were started only there, and on another site its levels may differ.", "VASP then ran DD-RSH-CAM on four of the defect's structures and on the perfect cell, with the atoms held. Those are the states that were stable in r²SCAN or might become so, and the hybrid hasn't tested any other charge. The valence-band top is the perfect cell's highest level, moved by r²SCAN's step from its k-point to the true top, and the gap of 6.7 eV is DD-RSH-CAM's by our DFT code. DD-RSH-CAM's share of exact exchange falls from 100% at short range to 22% at long range, which is the inverse of the crystal's electronic permittivity, and is half way between at 0.3 Å.", "Only the nearest neighbours are listed, so longer bonds may be left out.", "In our tests on nine oxides of Zn, Cd or main-group metals, DD-RSH-CAM's gap was always wider than the measured one, by 0.7 eV on average. So this gap may be too wide, and levels may lie nearer one edge or both than is given.", "The remaining notes are on the crystal's structure and ground state.", "The gap in r²SCAN is typically 20 to 30% too narrow, by our tests."], "caution": "Some of these results are doubtful; see the notes after them.", "structure": {"cell": {"a": 6.569, "b": 3.368, "c": 5.746, "beta": 95.8}, "sites": [["Sc", "4i", 0.1784, 0, 0.2254], ["O", "4i", 0.1426, 0, 0.8536], ["O", "4i", 0.4012, 0, 0.5452]], "relaxed_in": "r²SCAN", "starting_structure": "a calculated one from the Open Quantum Materials Database"}, "values": {"host_band_gap_eV": 6.71, "stable_charges": null, "transition_levels": [{"charges": "+1/-1", "above_valence_band_eV": null, "below_conduction_band_eV": null}]}, "ground_state": {"method": "r²SCAN", "program": "our DFT code", "energy_above_hull_meV_per_atom": 77, "magnetic_order": "none"}, "notes_on_the_results": {"notes": ["The study in r²SCAN has these doubts. At a charge of −1, but for the move of the conduction-band bottom to HSE06's, electrons are bound hardly more deeply than in the perfect crystal, if at all, and may lie on the host. So that charge isn't counted. Whether a charge more negative than +1 is stable isn't known, since that turns on an energy that this method can't give. The hybrid ran only on its structures, so a level beside a charge of −1 isn't settled here either.", "As the Fermi level rises through the gap, the defect's charge seems to go from +1 to −1. (+1/−1) isn't settled, and came out 3.52 eV above the valence-band top and 3.19 eV below the conduction-band bottom. It takes more than one electron at once (negative U), and there the charge 0 lies 0.16 eV higher.", "Counting from the valence-band top, the study from r²SCAN's energies, in HSE06's gap of 5.3 eV, has (+1/−1) at 2.57 eV. That puts (+1/−1) 2.75 eV below HSE06's conduction-band bottom. Not all of that study's levels are settled.", "At a charge of +1, it has 4 Sc at 2.20 to 2.30 Å and 4 O at 2.52 to 2.66 Å, where O had 4 Sc at 2.12 Å and 4 O at 2.58 to 2.68 Å. At a charge of −1, it has 4 Sc at 2.06 to 2.40 Å and 2 O at 2.33 to 2.39 Å, where O had 4 Sc at 2.12 Å and 1 O at 2.58 Å, and lies 0.3 Å off the site.", "At a charge of −1, DD-RSH-CAM leaves a force of 1.3 eV/Å, net of any in the perfect cell, on an atom, so that state might gain up to some tenths of an eV by relaxing."]}, "run_times": {"this_property": ["Our DFT code, r²SCAN DFPT permittivity and Born charges with their ground state (6 atoms, 160 k-points, further k-points of its own for the field's response): 22 s on 4 vCPUs (AMD EPYC 7R43).", "Our DFT code, RPA@r²SCAN dielectric matrix at one q-point with its ground state (6 atoms, 9 k-points, 568 empty bands, 150 eV screening cutoff): 6 s on 4 vCPUs (AMD EPYC).", "Our DFT code, DD-RSH-CAM single point (6 atoms, 100 k-points): 10 s on 16 vCPUs (AMD EPYC).", "Our DFT code, DD-RSH-CAM's screened stand-in single point with band energies (6 atoms, 100 k-points, bands at 8 k-points): 42 s on 16 vCPUs (AMD EPYC).", "Our DFT code, r²SCAN single point (6 atoms, 160 k-points): 4 s on 4 vCPUs (Intel Xeon 6975P-C).", "Our DFT code, HSE06 single point with band energies (6 atoms, 100 k-points, bands at 8 k-points): 19 s on 16 vCPUs (AMD EPYC).", "Our DFT code, r²SCAN single point with band energies (6 atoms, 300 k-points, bands at 4 k-points): 3 s on 4 vCPUs (AMD EPYC 9R45).", "Our DFT code, r²SCAN DFPT Γ-point phonons, permittivity and Born charges with their ground state (6 atoms, 160 k-points, further k-points of its own for the field's response): 13 s on 4 vCPUs (Intel Xeon 6975P-C).", "pydefect, finite-size charge corrections, 22 runs: 2 to 3 s each on 4 vCPUs (AMD EPYC), summing to 60 s.", "Its runs, timed or not, include those on the perfect crystal, and the semilocal search for the defect's structures."]}}